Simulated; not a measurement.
{"formula": "AuCl3", "space_group": "P2_1/c", "property": "relaxed structure and ground state", "method": {"name": "vdW-DF3-opt2", "program": "VASP 6.6.1", "in_general": "The crystal is relaxed with density functional theory in VASP, a plane-wave PAW code, using vdW-DF3-opt2, a nonlocal van der Waals functional, with spin. DFT starts from a learned potential's guess (PET-MAD or PET-OMat) where that lies near the starting structure, and from the starting structure too where the guess goes far. A few collinear magnetic orders are tried wherever a moment survives, and the relaxation keeps the starting symmetry unless such an order lowers it. All this is at 0 K, for perfectly ordered crystals, without zero-point energy, spin–orbit coupling or a Hubbard U. VASP gives the energies, forces and stresses, and our own optimiser moves the atoms and the cell, with the stress corrected for the finite cutoff."}, "structure": {"cell": {"a": 6.386, "b": 10.952, "c": 6.435, "beta": 113.97}, "sites": [["Au", "4e", 0.0391, 0.0885, 0.2384], ["Cl", "4e", 0.2017, 0.6589, 0.1055], ["Cl", "4e", 0.269, 0.007, 0.062], ["Cl", "4e", 0.3448, 0.1751, 0.5247]], "relaxed_in": "vdW-DF3-opt2", "starting_structure": "a measured one from the Crystallography Open Database", "before_relaxation": {"space_group": "P2_1/c", "cell": {"a": 6.57, "b": 11.04, "c": 6.44, "beta": 113.3}, "sites": [["Au", "4e", 0.0415, 0.0868, 0.2337], ["Cl", "4e", 0.18, 0.662, 0.105], ["Cl", "4e", 0.258, 0.003, 0.059], ["Cl", "4e", 0.335, 0.169, 0.509]]}}, "values": {"volume_Å3_per_atom": 25.7, "density_g_per_cm3": 4.9, "formation_energy_eV_per_atom": -0.423, "band_gap_eV": 1.02, "least_direct_gap_eV": 1.11, "magnetic_order": "none"}, "measured": ["Measured at an unlisted temperature: a = 6.570 Å, b = 11.040 Å, c = 6.440 Å and β = 113.30° (Clark et al., Acta Crystallographica, 1958; COD 2310075). The relaxed volume is 4.1% smaller. In the measured cell, the relaxed fractional coordinates put every atom within 0.15 Å of its measured place."], "notes_on_the_results": {"notes": ["Relaxed AuCl₃: space group P2_1/c, 16 atoms in the primitive cell, 25.70 Å³ per atom, 4.90 g/cm³", "Neighbours: Au has 4 Cl (1 at 2.28, 1 at 2.29 and 2 at 2.37 Å) [AuCl₄ square, angles 85 to 93°]. Cl1 has 1 Au at 2.29 Å. Cl2 has 2 Au at 2.37 Å (95° apart). Cl3 has 1 Au at 2.28 Å. The shortest Au–Au distance is 3.49 Å.", "The strongest bonds, judged by their lengths, form separate Au₂Cl₆ groups, and the shortest contact between those is Cl–Cl at 3.33 Å.", "DFT ends in this structure both from the starting structure and from a learned potential's guess.", "Formation energy: −0.423 eV per atom, from fcc Au (space group Fm-3m) and Cl₂ molecules.", "Magnetism: no moments survive from a start with parallel spins.", "Band gap (vdW-DF3-opt2): 1.02 eV, indirect, from the zone-boundary point k = (0.5, 0, 0) to a point near k = (0.56, 0, −0.38). The least direct gap is 1.11 eV, at a point near k = (0.56, 0, −0.21). Here k is in the reciprocal axes of the conventional cell."]}, "run_times": {"this_calculation": ["VASP, vdW-DF3-opt2 single point, 2 runs (16 atoms, 12 k-points, spin-polarised, light settings): 78 s to 1.9 min each on 32 vCPUs (AMD EPYC).", "The learned potential PET-OMat, finite-difference Hessian to precondition DFT's relaxation, 3 runs (16 atoms): 9 to 12 s each on 4 vCPUs (AMD EPYC), summing to 31 s.", "VASP, vdW-DF3-opt2 relaxation, 3 runs (16 atoms): from 3.1 min (8 k-points, 6 steps) to 5.9 min (12 k-points, 8 steps) on 32 vCPUs (AMD EPYC), summing to 14 min.", "VASP, vdW-DF3-opt2 single point with band energies (16 atoms, 32 k-points, bands at 150 k-points): 5.7 min on 32 vCPUs (AMD EPYC).", "Together these used 12 vCPU-hours."]}}